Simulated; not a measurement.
{"formula": "Mn2Pd5Pt2", "space_group": "P-1", "property": "plasma frequency and Fermi velocity", "method": {"name": "r²SCAN", "program": "The DFT code and BoltzTraP2 26.3.1", "known_error": "In our tests on 28 metals, its plasma frequencies missed the measured ones by 13% in the median and were mostly too high, most of all in the magnets Fe and FeSn, at 1.7 and 2.6 times the measured."}, "notes": ["The sums over the Fermi surface are at 300 K, without spin–orbit coupling. The plasma frequency is Drude's, unscreened. All electrons are taken to have one mean free path λ, which isn't calculated. Correlations that make electrons heavier are left out.", "These are the figures of the magnetic order that is given, and can change much with that order.", "The remaining notes are on the crystal's structure and ground state.", "r²SCAN can give a metal moments that are too large, or that the real one lacks, and can choose the wrong order."], "caution": "Some of these results are doubtful; see the notes after them.", "values": {"plasma_frequency_eV": 3.43, "rms_fermi_velocity_1e5_m_per_s": 2.85, "resistivity_times_mean_free_path_1e-16_ohm_m2": 14.2, "lowest_plasma_frequency_eV": 2.98, "highest_plasma_frequency_eV": 3.89, "resistivity_times_mean_free_path_along_best_axis_1e-16_ohm_m2": 11.8, "resistivity_times_mean_free_path_along_worst_axis_1e-16_ohm_m2": 17.7}, "structure": {"cell": {"a": 4.771, "b": 4.823, "c": 6.137, "alpha": 83.43, "beta": 75.33, "gamma": 80.13}, "sites": [["Mn", "2i", 0.1238, 0.215, 0.5588], ["Pd", "1a", 0, 0, 0], ["Pd", "2i", 0.2228, 0.4489, 0.1154], ["Pd", "2i", 0.4392, 0.8942, 0.2265], ["Pt", "2i", 0.3202, 0.6658, 0.6615]], "relaxed_in": "r²SCAN", "starting_structure": "a calculated one from the Alexandria database"}, "ground_state": {"method": "r²SCAN", "program": "dft", "energy_above_hull_meV_per_atom": 30, "magnetic_order": "antiferromagnetic"}, "notes_on_the_results": {"notes": ["The plasma frequency is 3.89 eV at 13° from [1−1−1], 3.36 at 23° from [01−1] and 2.98 at 18° from [110], with a root mean square of 3.43. On their own k-mesh, these sums have 0.83 states per eV and atom at the Fermi level.", "The resistivity times λ is 11.8 × 10⁻¹⁶ Ω m² at 12° from [1−1−1], 14.4 at 22° from [01−1] and 17.7 at 21° from [110], with a harmonic mean of 14.2.", "These figures aren't quite converged: between the two densest k-meshes that were used, the lowest, the middle and the highest plasma frequency differ by 0.12, 0.13 and 0.12 eV, and their root mean square by 3%.", "A check of the slopes at some points suggests that the interpolation makes the plasma frequency about 3% too low."]}, "run_times": {"this_property": ["r²SCAN single point with band energies, 60 runs (18 atoms, 336 k-points, spin-polarised): from 87 s (bands at 151 k-points) to 2.7 min (bands at 262 k-points) on 16 vCPUs (AMD EPYC), summing to 1.9 h.", "BoltzTraP2, band interpolation and Boltzmann transport, 4 runs (18 atoms): from 5 s (24 bands, 151 irreducible k-points) to 56 s (26 bands, 3,140 irreducible k-points) on 4 vCPUs (AMD EPYC), summing to 83 s.", "BoltzTraP2, band interpolation and Boltzmann transport (18 atoms, 26 bands, 9,122 irreducible k-points): 4.4 min on 32 vCPUs (AMD EPYC).", "Together these used 33 vCPU-hours."]}}